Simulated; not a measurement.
{"material": "amorphous SiO₂/largely crystalline HfO₂ with an oxide layer of 50% B and 50% Pa, at 3.6×10¹⁴ cations/cm²", "family": "thinner and thicker dipole layers between amorphous silica and largely crystalline hafnia", "design": {"dopant": "Pa", "codopant": "B", "share": 50, "cations": 4}, "added_cations_1e14_per_cm2": {"B": 1.81, "Pa": 1.81}, "method": "Learned potentials made this structure. NEP89 quenched the two films, and PET-MAD relaxed them, and then, with every mass set to 25 u, melted the middle of the stack at 5000 K, held it at 3200 K for 4.5 ps, cooled it to 1400 K in 9 ps and then to 100 K, and relaxed it. r²SCAN at 500 eV (PAW, Γ point, dipole correction) then relaxed it for up to 12 steps, towards 0.12 eV/Å. Atoms tagged 0 stayed where the potentials put them, and those tagged 2 moved as one body. The undoped stacks' and crystalline oxides' values were calculated beforehand in the DFT code, with the same PAW files. A threshold shift is the vacuum step of a blank, which is the same stack with a layer of HfO₂, less this stack's. The blank's layer has as many cations as this one. What HSE06 adds to the blank is taken from a blank with eight. No cell was tested for whether bonds still join the silica to the hafnia.", "check_against_measurements": "At this dose the method failed its check. With La, Al and Y, mean shifts from the blank were 0.165 V off, where predicting no shift gives 0.166, though the three came out in the measured order. From the stack with no layer, which wasn't the check's zero, they were 0.05 V off. The measured values were interpolated or scaled from other doses, and the other elements and quantities are unchecked at this one. No measured shift was compared for B. No measured shift was compared for Pa.", "limits": "There is no silicon channel, gate metal or fixed charge, and the layer was put at the interface by hand. The potentials have no explicit long-range electrostatics. PET-MAD's energies favour large dipoles more than r²SCAN's do, so it probably exaggerates differences between layers. The slab's free faces can set its gap. The melt's height is fixed by an assumed volume for each oxide, which the added thickness mostly repeats.", "note": "This is one small glass. Its step scatters from glass to glass by 0.6 to 1.2 V, depending on the layer, so only the mean of many is a prediction. A state's shares are as the DFT code divides it among the atoms, and another division would give other shares.", "zero_of_the_shifts": "The blank only adds HfO₂ to HfO₂, which should shift nothing, yet its vacuum step lies 0.21 ± 0.05 V from that of the stack with no layer, for an unknown cause. So the zero of these shifts is unsure by about that much, and those from the blank were mostly more negative than the measured ones.", "threshold_shift_of_all_cells_V": {"mean": -0.231, "standard_error": 0.065, "cells": 126, "mean_from_the_stack_with_no_layer": -0.014}, "r2SCAN": {"vacuum_step_hafnia_less_silica_eV": -0.936, "slab_gap_eV": 2.513, "highest_filled_state_shares": {"O": 0.94, "Si": 0.0, "Hf": 0.05, "Pa": 0.0, "B": 0.0}, "lowest_empty_state_shares": {"O": 0.13, "Si": 0.0, "Hf": 0.02, "Pa": 0.85, "B": 0.0}, "threshold_shift_V": -0.183, "largest_force_left_eV_per_angstrom": 0.202, "dopants": {"B": {"effective_coordination_number": 2.99, "oxygen_bond_angstrom": 1.375, "share_of_its_oxygens_on_Si": 0.83, "share_of_its_oxygens_on_Hf": 0.17}, "Pa": {"effective_coordination_number": 5.18, "oxygen_bond_angstrom": 2.173, "share_of_its_oxygens_on_Si": 0.0, "share_of_its_oxygens_on_Hf": 1.0}}, "Si_O_Si_bridges": 43, "oxygens_on_one_Si": 10, "O_O_bonds": 0}, "HSE06_on_that_structure": {"vacuum_step_hafnia_less_silica_eV": -1.03, "slab_gap_eV": 3.889}, "structure_from_the_learned_potentials": {"cell_angstrom": [10.5, 10.5, 28.0], "elements": "O O O O Si O O Si O O O Si O O Si O O Si O O O O O O O O O O Si O Si O Si O O Si O Si O O O O Si O Si O O Si O O Si Si Si O O Si O O O O O Si Si O Si Si O Si Si Si O O O O O O O O O O O Hf Hf O Hf Hf O O O O O O O O O O O O O Hf O Hf O Hf O O O Hf O O O O Hf O O O O O Hf O Hf O Hf Hf Hf Hf Hf Hf Hf Hf O O O Hf Hf O O Hf O O O Hf O Hf O O Pa O O B O O B Pa O O", "tags": "101111010100111100110011010010011000100010010101010101110000000101001001112111112221212111222121222222121211122211112212112111112122122222221112111111111111", "positions_angstrom": [[1.099, 1.872, 9.959], [8.316, 8.392, 5.456], [3.923, 4.863, 11.869], [8.6, 9.333, 14.594], [0.543, 3.209, 10.67], [8.638, 7.42, 12.098], [6.318, 6.711, 5.277], [6.483, 2.109, 11.354], [1.421, 1.264, 5.531], [6.067, 3.56, 10.76], [6.534, 1.057, 5.956], [5.37, 5.598, 5.969], [2.848, 2.778, 12.069], [4.548, 5.223, 9.514], [10.055, 9.539, 13.787], [0.117, 8.91, 16.658], [9.181, 1.003, 5.597], [1.27, 0.757, 8.828], [10.438, 2.924, 12.134], [8.446, 4.776, 12.379], [0.269, 9.429, 5.732], [5.67, 9.144, 5.764], [8.12, 8.645, 17.06], [2.881, 7.348, 9.055], [2.613, 5.385, 7.572], [6.434, 0.996, 10.161], [7.86, 4.992, 8.133], [8.038, 2.604, 7.314], [5.256, 4.948, 10.921], [3.978, 0.631, 5.732], [2.709, 4.539, 6.188], [8.83, 6.067, 10.095], [1.938, 8.307, 10.03], [3.137, 3.019, 6.485], [5.168, 0.045, 8.029], [8.206, 8.943, 8.356], [1.489, 9.765, 9.452], [0.126, 0.5, 6.115], [1.202, 4.577, 5.596], [2.591, 0.856, 7.901], [5.316, 1.728, 12.42], [9.595, 8.329, 7.778], [6.825, 8.054, 6.039], [3.176, 0.468, 13.079], [2.78, 1.459, 6.4], [3.855, 0.969, 10.405], [8.992, 4.563, 5.794], [9.544, 8.404, 11.116], [10.44, 6.802, 5.803], [7.902, 2.209, 12.097], [10.389, 5.257, 6.276], [3.766, 1.469, 11.975], [3.793, 6.082, 8.413], [0.465, 7.767, 10.558], [9.737, 3.676, 9.827], [8.961, 3.28, 12.73], [3.939, 5.173, 5.3], [8.042, 10.459, 7.791], [7.034, 8.044, 7.668], [0.086, 0.824, 7.727], [4.993, 6.322, 7.37], [9.786, 8.22, 6.162], [7.77, 4.099, 6.784], [8.494, 8.934, 9.957], [9.235, 4.966, 9.003], [5.106, 0.158, 9.668], [6.305, 4.276, 6.125], [5.329, 0.082, 6.406], [8.014, 6.048, 11.506], [7.97, 1.132, 6.679], [10.423, 5.112, 7.911], [2.912, 8.49, 11.331], [5.562, 9.017, 17.024], [9.717, 3.544, 19.201], [5.744, 7.099, 22.668], [9.979, 7.16, 19.012], [4.153, 1.538, 17.119], [7.255, 6.436, 18.452], [7.071, 0.476, 18.086], [7.763, 6.248, 15.589], [8.507, 1.848, 20.906], [1.787, 8.844, 22.295], [4.373, 0.096, 21.195], [5.016, 9.191, 10.383], [9.62, 3.598, 21.195], [5.516, 1.881, 18.572], [5.785, 5.342, 20.712], [9.171, 4.327, 17.042], [7.08, 3.062, 18.121], [5.287, 4.864, 16.933], [8.186, 7.094, 22.721], [2.934, 0.095, 22.719], [3.258, 5.346, 20.907], [1.845, 2.537, 15.709], [0.493, 7.097, 22.667], [2.025, 10.478, 18.3], [5.744, 3.595, 22.67], [0.536, 8.844, 20.71], [2.934, 3.595, 22.723], [1.786, 5.345, 22.295], [8.185, 0.095, 22.719], [7.039, 8.844, 22.296], [0.208, 0.408, 14.31], [1.787, 1.843, 22.295], [1.886, 4.522, 18.061], [0.535, 5.346, 20.709], [9.588, 0.072, 19.069], [0.426, 9.081, 18.573], [5.876, 0.218, 14.865], [3.257, 1.847, 20.906], [8.509, 8.845, 20.906], [8.506, 5.346, 20.905], [1.684, 7.624, 15.958], [8.62, 1.329, 16.232], [1.731, 4.366, 10.824], [4.515, 7.332, 18.873], [8.185, 3.597, 22.722], [5.785, 1.837, 20.713], [4.269, 9.86, 14.244], [0.534, 1.836, 20.711], [7.272, 5.001, 17.062], [4.643, 10.481, 19.142], [7.037, 1.844, 22.297], [3.633, 9.242, 17.869], [10.403, 2.03, 15.347], [3.784, 5.539, 17.898], [8.82, 1.907, 18.266], [7.338, 10.315, 16.082], [4.372, 3.597, 21.199], [10.483, 5.24, 18.279], [2.934, 7.095, 22.72], [5.785, 8.843, 20.712], [2.098, 7.892, 18.009], [9.623, 0.096, 21.194], [7.037, 5.345, 22.297], [3.257, 8.845, 20.906], [0.494, 3.597, 22.665], [4.372, 7.097, 21.196], [5.744, 0.096, 22.668], [0.493, 0.096, 22.667], [0.171, 6.332, 16.398], [9.185, 7.568, 15.681], [4.222, 3.468, 19.012], [9.623, 7.096, 21.194], [3.115, 9.194, 15.782], [3.083, 6.278, 16.221], [2.27, 2.228, 17.707], [0.19, 1.899, 17.416], [6.381, 6.051, 11.342], [2.842, 4.049, 11.583], [4.771, 8.697, 12.741], [9.177, 3.167, 14.3], [4.248, 8.77, 11.478], [6.724, 8.376, 18.664], [0.308, 8.127, 14.266], [9.913, 9.596, 12.168]]}, "structure_after_r2SCAN": {"cell_angstrom": [10.5, 10.5, 28.0], "elements": "O O O O Si O O Si O O O Si O O Si O O Si O O O O O O O O O O Si O Si O Si O O Si O Si O O O O Si O Si O O Si O O Si Si Si O O Si O O O O O Si Si O Si Si O Si Si Si O O O O O O O O O O O Hf Hf O Hf Hf O O O O O O O O O O O O O Hf O Hf O Hf O O O Hf O O O O Hf O O O O O Hf O Hf O Hf Hf Hf Hf Hf Hf Hf Hf O O O Hf Hf O O Hf O O O Hf O Hf O O Pa O O B O O B Pa O O", "tags": "101111010100111100110011010010011000100010010101010101110000000101001001112111112221212111222121222222121211122211112212112111112122122222221112111111111111", "positions_angstrom": [[1.114, 1.871, 9.95], [8.316, 8.392, 5.456], [3.959, 4.755, 11.884], [8.53, 9.046, 14.583], [0.552, 3.197, 10.667], [8.626, 7.35, 12.109], [6.318, 6.711, 5.277], [6.488, 2.058, 11.313], [1.421, 1.264, 5.531], [6.056, 3.486, 10.665], [6.534, 1.057, 5.956], [5.37, 5.598, 5.969], [2.844, 2.697, 12.078], [4.547, 5.269, 9.544], [9.998, 9.308, 13.832], [-0.069, 8.566, 16.685], [9.181, 1.003, 5.597], [1.27, 0.757, 8.828], [10.454, 2.882, 12.122], [8.488, 4.701, 12.417], [0.269, 9.429, 5.732], [5.67, 9.144, 5.764], [7.848, 8.24, 16.981], [2.864, 7.358, 9.005], [2.613, 5.385, 7.572], [6.446, 0.906, 10.162], [7.86, 4.992, 8.133], [8.038, 2.604, 7.314], [5.27, 4.879, 10.919], [3.978, 0.631, 5.732], [2.709, 4.539, 6.188], [8.818, 6.028, 10.119], [1.899, 8.287, 9.988], [3.137, 3.019, 6.485], [5.168, 0.045, 8.029], [8.206, 8.943, 8.356], [1.461, 9.759, 9.44], [0.126, 0.5, 6.115], [1.202, 4.577, 5.596], [2.591, 0.856, 7.901], [5.335, 1.71, 12.405], [9.595, 8.329, 7.778], [6.825, 8.054, 6.039], [3.212, 0.344, 13.001], [2.78, 1.459, 6.4], [3.874, 0.937, 10.388], [8.992, 4.563, 5.794], [9.52, 8.336, 11.114], [10.44, 6.802, 5.803], [7.918, 2.158, 12.026], [10.389, 5.257, 6.276], [3.793, 1.414, 11.962], [3.793, 6.082, 8.413], [0.435, 7.724, 10.512], [9.757, 3.674, 9.815], [8.975, 3.181, 12.728], [3.939, 5.173, 5.3], [8.042, 10.459, 7.791], [7.034, 8.044, 7.668], [0.086, 0.824, 7.727], [4.993, 6.322, 7.37], [9.786, 8.22, 6.162], [7.77, 4.099, 6.784], [8.483, 8.902, 9.96], [9.235, 4.966, 9.003], [5.104, 0.113, 9.654], [6.305, 4.276, 6.125], [5.329, 0.082, 6.406], [8.024, 5.964, 11.541], [7.97, 1.132, 6.679], [10.423, 5.112, 7.911], [2.88, 8.44, 11.284], [5.291, 8.614, 16.951], [9.64, 3.13, 19.158], [5.621, 6.653, 22.648], [9.918, 6.771, 18.979], [3.859, 0.958, 17.18], [7.177, 6.031, 18.331], [6.916, 0.07, 18.016], [7.659, 5.853, 15.526], [8.384, 1.402, 20.886], [1.664, 8.399, 22.274], [4.25, -0.35, 21.175], [4.976, 9.12, 10.293], [9.498, 3.152, 21.175], [5.378, 1.438, 18.548], [5.662, 4.896, 20.692], [9.059, 3.935, 16.978], [6.922, 2.646, 18.097], [5.142, 4.452, 16.87], [8.063, 6.648, 22.7], [2.811, -0.35, 22.699], [3.135, 4.9, 20.887], [1.692, 2.368, 15.972], [0.37, 6.652, 22.646], [1.802, 10.305, 18.435], [5.621, 3.149, 22.65], [0.413, 8.398, 20.689], [2.812, 3.149, 22.702], [1.663, 4.899, 22.274], [8.062, -0.351, 22.698], [6.916, 8.398, 22.276], [0.133, 0.166, 14.42], [1.664, 1.397, 22.274], [1.764, 4.268, 18.065], [0.412, 4.9, 20.688], [9.434, -0.359, 19.056], [0.336, 8.708, 18.584], [5.77, -0.1, 14.864], [3.134, 1.401, 20.886], [8.386, 8.399, 20.885], [8.383, 4.901, 20.884], [1.558, 7.375, 15.904], [8.486, 1.031, 16.211], [1.761, 4.324, 10.838], [4.51, 6.71, 18.919], [8.062, 3.151, 22.702], [5.662, 1.392, 20.692], [4.191, 9.605, 14.111], [0.411, 1.391, 20.69], [7.151, 4.583, 16.987], [4.598, 9.99, 19.119], [6.914, 1.398, 22.276], [3.425, 9.401, 17.564], [10.295, 1.805, 15.434], [3.65, 5.241, 17.751], [8.69, 1.478, 18.285], [7.268, 9.983, 16.04], [4.249, 3.151, 21.178], [10.325, 4.9, 18.247], [2.812, 6.649, 22.7], [5.662, 8.397, 20.692], [2.128, 7.819, 17.868], [9.5, -0.35, 21.173], [6.914, 4.899, 22.276], [3.134, 8.4, 20.885], [0.371, 3.152, 22.644], [4.25, 6.652, 21.176], [5.622, -0.349, 22.648], [0.37, -0.35, 22.646], [0.062, 6.033, 16.387], [9.038, 7.223, 15.666], [3.985, 2.931, 18.956], [9.5, 6.65, 21.173], [2.903, 8.995, 15.527], [2.974, 6.037, 16.118], [2.017, 1.99, 17.969], [0.03, 1.445, 17.45], [6.398, 5.946, 11.393], [2.863, 3.97, 11.594], [4.797, 8.497, 12.611], [9.147, 2.949, 14.29], [4.231, 8.666, 11.382], [6.362, 7.919, 18.56], [0.23, 7.873, 14.254], [9.908, 9.48, 12.212]]}, "run_times": ["melt and quench of 2 cells with the learned potential PET-MAD, 64 runs (156 atoms): 2,902 to 4,770 s each on 4 vCPUs (AMD EPYC).", "r²SCAN relaxation, 127 runs (156 atoms): 248 to 3,036 s each on 16 vCPUs (AMD EPYC, Intel Xeon).", "HSE06 single point, 4 runs (156 atoms): 382 to 562 s each on 16 vCPUs (AMD EPYC)."]}